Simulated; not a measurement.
{"formula": "Cs2SnP2Se6", "space_group": "P2_1/c", "property": "relaxed structure and ground state", "method": {"name": "revPBE+D3", "program": "dft", "in_general": "The crystal is relaxed with density functional theory in a plane-wave PAW code, using revPBE+D3, with spin. That is revPBE, a GGA functional, with the D3(BJ) correction for dispersion forces. DFT starts from a learned potential's guess (PET-MAD or PET-OMat) where that lies near the starting structure, and from the starting structure too where the guess goes far. A few collinear magnetic orders are tried wherever a moment survives, and the relaxation keeps the starting symmetry unless such an order lowers it. All this is at 0 K, for perfectly ordered crystals, without zero-point energy, spin–orbit coupling or a Hubbard U."}, "values": {"volume_Å3_per_atom": 32.51, "density_g_per_cm3": 4.27, "formation_energy_eV_per_atom": -0.567, "band_gap_eV": 1.7, "least_direct_gap_eV": 1.72, "magnetic_order": "none"}, "structure": {"cell": {"a": 10.196, "b": 13.145, "c": 10.708, "beta": 94.74}, "sites": [["Cs", "4e", 0.1198, 0.1676, 0.0994], ["Cs", "4e", 0.3512, 0.6544, 0.851], ["Sn", "4e", 0.2708, 0.0146, 0.735], ["P", "4e", 0.027, 0.0395, 0.4119], ["P", "4e", 0.4726, 0.5797, 0.4696], ["Se", "4e", 0.0091, 0.5791, 0.764], ["Se", "4e", 0.1255, 0.6585, 0.1209], ["Se", "4e", 0.2242, 0.1021, 0.4463], ["Se", "4e", 0.2552, 0.5803, 0.4747], ["Se", "4e", 0.4264, 0.187, 0.9011], ["Se", "4e", 0.4696, 0.0958, 0.2225]], "relaxed_in": "revPBE+D3", "starting_structure": "a measured one from the Crystallography Open Database", "before_relaxation": {"space_group": "P2_1/c", "cell": {"a": 10.23, "b": 12.99, "c": 10.95, "beta": 94.53}, "sites": [["Cs", "4e", 0.114, 0.1658, 0.0978], ["Cs", "4e", 0.3426, 0.6563, 0.8407], ["Sn", "4e", 0.2774, 0.0184, 0.7303], ["P", "4e", 0.022, 0.0396, 0.4123], ["P", "4e", 0.4707, 0.5792, 0.4663], ["Se", "4e", 0.0004, 0.5792, 0.7695], ["Se", "4e", 0.1366, 0.6526, 0.1178], ["Se", "4e", 0.2126, 0.1068, 0.4346], ["Se", "4e", 0.2551, 0.5718, 0.4591], ["Se", "4e", 0.4426, 0.1911, 0.9076], ["Se", "4e", 0.4643, 0.094, 0.217]]}}, "measured": ["Measured at 293 K: a = 10.230 Å, b = 12.990 Å, c = 10.950 Å and β = 94.53° (Haynes et al., Journal of the American Chemical Society, 2017; COD 4131436). The relaxed volume is 1.4% smaller. In the measured cell, the relaxed fractional coordinates put every atom within 0.21 Å of its measured place."], "notes_on_the_results": {"notes": ["Relaxed Cs₂SnP₂Se₆: space group P2_1/c, 44 atoms in the primitive cell, 32.51 Å³ per atom, 4.27 g/cm³", "Neighbours: Cs1 has 11 Se at 3.64 to 4.17 Å [1 more Se at 4.71 Å]. Cs2 has 10 Se at 3.67 to 4.18 Å and 1 P at 3.89 Å [1 more P at 4.27 Å]. Sn has 6 Se at 2.87 to 3.30 Å [SnSe₆ octahedron, uneven bonds, angles 77 to 111°]. P1 has 3 Se (1 at 2.18, 1 at 2.21 and 1 at 2.22 Å) and 1 P at 2.26 Å. P2 has 3 Se (1 at 2.18, 1 at 2.20 and 1 at 2.22 Å), 1 P at 2.25 Å and 1 Cs at 3.89 Å. Se1, Se2 and Se4 have 1 P at 2.21 to 2.22 Å, 1 Sn at 2.87 to 2.98 Å (P–Se–Sn 80 to 81°) and 4 Cs at 3.67 to 4.18 Å. Se3, Se5 and Se6 have 1 P at 2.18 to 2.20 Å, 1 Sn at 3.02 to 3.30 Å and 3 Cs at 3.64 to 3.94 Å. The shortest Sn–P distance is 3.35 Å.", "Formation energy: −0.567 eV per atom, from bcc Cs (space group Im-3m), white Sn (space group I4_1/amd; revPBE+D3 puts this form 96 meV per atom lower than grey Sn), black P (space group Cmce; measured enthalpies usually start from red P or else from white P, which lies higher) and trigonal Se (space group P3_121).", "Magnetism: no moments survive from a start with parallel spins.", "Band gap (revPBE+D3): 1.70 eV, indirect, from a point near k = (0.32, 0, −0.27) to Γ. At their nearest, the two edges' k-points lie 0.24 Å⁻¹ apart. The least direct gap is 1.72 eV, at Γ. Here k is in the reciprocal axes of the conventional cell."]}, "run_times": {"this_calculation": ["The learned potential PET-MAD, first guess at the structure, which DFT may not use (44 atoms): 12 s on 4 vCPUs (AMD EPYC).", "revPBE+D3 single point, 2 runs (44 atoms): 21 s (36 k-points) and 29 s (8 k-points, spin-polarised) on 16 vCPUs (AMD EPYC).", "revPBE+D3 relaxation (44 atoms, 8 k-points, 9 steps): 77 s on 16 vCPUs (AMD EPYC).", "revPBE+D3 single point with band energies, 2 runs (44 atoms, 8 k-points): 28 s (bands at 20 k-points) and 44 s (bands at 40 k-points) on 16 vCPUs (AMD EPYC).", "s-dftd3, D3 dispersion energies at several volumes (44 atoms): 1 s on 4 vCPUs (AMD EPYC).", "Together these used 54 vCPU-minutes."]}}